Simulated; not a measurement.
{"formula": "BaMoO4", "space_group": "I4_1/a", "property": "the electronic and static permittivities, Born charges and optical vibrations at Γ", "method": {"name": "the dielectric response, starting from the crystal as relaxed in HSE06", "program": "our DFT code", "run_in": "HSE06", "as_run": ["Our DFT code calculated the response to a field and the vibrations at Γ by perturbation theory in HSE06, for the relaxed crystal. The force constants come from a coarser k-mesh than usual, and are corrected by the change that r²SCAN shows between the two."], "by_quantity": ["birefringence: HSE06, of the electrons alone, at long wavelengths; in size", "refractive index: HSE06, of the electrons alone, at long wavelengths"], "in_general": "Perturbation theory gives the electronic permittivity and, except in most magnets, the Born charges. Where it can't take the ground state's functional, another stands in. Harmonic vibrations give the ions' part. Against measurements, r²SCAN's electronic permittivity was typically 5% off (HSE06's 2%), at worst 31% high or 66% low, and the top frequency 3%. Across 120 crystals, r²SCAN's static permittivity was typically 4% off below 20, and 21% above. Our DFT code gives the electrons' response and force constants. A repeat uses VASP. Our own scripts take slopes where runs give only forces or Berry phases, impose symmetry and sum rules, find the modes, and apply Gonze and Lee's formulas."}, "notes": ["Our DFT code calculated the response to a field and the vibrations at Γ by perturbation theory in HSE06, for the relaxed crystal. The force constants come from a coarser k-mesh than usual, and are corrected by the change that r²SCAN shows between the two."], "values": {"electronic_permittivity": 3.21, "static_permittivity": 9.9, "refractive_index": 1.791, "birefringence": 0.009, "lowest_optical_vibration_at_Γ_in_cm⁻¹": 81, "highest_vibration_at_Γ_without_the_longitudinal_shift_in_cm⁻¹": 937, "highest_vibration_at_Γ_with_the_longitudinal_shift_in_cm⁻¹": 937}, "structure": {"origin_choice": 2, "cell": {"a": 5.622, "c": 12.797}, "sites": [["Ba", "4a", 0, 0.25, 0.125], ["Mo", "4b", 0, 0.25, 0.625], ["O", "16f", 0.118, 0.0184, 0.7016]], "relaxed_in": "HSE06", "starting_structure": "a measured one from the Crystallography Open Database"}, "notes_on_the_results": {"notes": ["Electronic permittivity ε∞, with the ions held: 3.22 in the plane of a and b and 3.19 along c, with a mean of 3.21. Well below the gap and above the vibrations, the mean gives a refractive index of 1.791, and the birefringence is 0.009, with the lower index for a field along c.", "Born charges in e, as means over directions: Ba +3.02, Mo +4.20, O −1.81 (principal values −3.42, −1.13 and −0.87).", "Static permittivity, with the ions free and the cell held: 10.6 in the plane of a and b and 8.51 along c, with a mean of 9.88. Of the 6.67 that the ions add to the mean, 3.23 comes from the vibration at 102 cm⁻¹ (kinetic energy 51% O, 36% Ba and 13% Mo), 1.30 from that at 116 cm⁻¹ (53% Ba, 31% Mo and 16% O) and 0.90 from that at 134 cm⁻¹ (69% O, 18% Ba and 14% Mo). The polar vibrations' mean frequency, weighted by what each adds and taken over inverse squares, is 120 cm⁻¹.", "Optical vibrations at Γ, without the longitudinal shift, run from 81 to 937 cm⁻¹, and number 33. The lowest one's kinetic energy is 52% Mo, 26% Ba and 22% O, and the highest one's 100% O. With the field that a long polar wave brings, the polar vibrations reach 935 cm⁻¹ at most, so the highest frequency is still the 937 of one that isn't polar."]}, "run_times": {"this_calculation": ["Our DFT code, HSE06 DFPT Γ-point phonons with their ground state (12 atoms, 3×3×3 k-mesh): 14 min on 16 vCPUs (Intel Xeon).", "Our DFT code, r²SCAN DFPT Γ-point phonons with their ground state, 2 runs (12 atoms): 95 s (3×3×3 k-mesh) and 3.5 min (4×4×4 k-mesh) on 16 vCPUs (Intel Xeon).", "Our DFT code, HSE06 single point (12 atoms, 16 k-points): 25 s on 16 vCPUs (Intel Xeon).", "Our DFT code, HSE06 DFPT permittivity and Born charges with their ground state (12 atoms, 16 k-points): 87 s on 16 vCPUs (Intel Xeon).", "Together these used 5.6 vCPU-hours."]}}